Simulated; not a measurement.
{"formula": "Y2Pt3InSi4", "space_group": "P-4m2", "property": "relaxed structure and formation energy", "method": {"name": "r²SCAN", "program": "dft", "known_error": "On alloys and other crystals with few anions or none in our tests, it missed measured formation enthalpies by 0.05 eV per atom and volumes by 1.5% on average. Its competing phases and elements may have used any of our builds. Put on one zero, their energies agreed within 0.13 meV per atom in nine of ten, but about one magnetic run in fifty ended in another state."}, "notes": ["A learned potential took the relaxation's first steps, and DFT finished it. No distortion of lower symmetry was looked for, except any that an order of spins or orbitals brings, so the crystal may be unstable against one.", "The values with spin–orbit coupling rest on a further run, with no atom moved. All the others leave it out.", "The hull is built from a list of measured and predicted phases of these elements, in the same method. Most of those were relaxed by a learned potential and then loosely by DFT, which in a few left the potential's cell as it was.", "In our tests the cohesive energies of 22 transition metals missed by 0.4 eV per atom on average, and a compound carries its elements' errors in proportion.", "The states at the Fermi level are averaged over about 0.1 eV.", "A label such as Pt1 counts that element's sites, in the structure's order.", "The formation energy is relative to hcp Y (ferromagnetic in r²SCAN, unlike the real metal; the moments lower that metal by about 40 meV per Y atom), fcc Pt, tetragonal In and diamond Si.", "Our list of phases has no other structure of this formula, so none was compared."], "structure": {"cell": {"a": 4.156, "c": 10.376}, "sites": [["Y", "2g", 0, 0.5, 0.2607], ["Pt", "1a", 0, 0, 0], ["Pt", "2g", 0, 0.5, 0.6195], ["In", "1b", 0.5, 0.5, 0], ["Si", "1c", 0.5, 0.5, 0.5], ["Si", "1d", 0, 0, 0.5], ["Si", "2g", 0, 0.5, 0.8464]], "relaxed_in": "r²SCAN", "before_relaxation": {"source": "a calculated one from the Alexandria database", "space_group": "P-4m2", "cell": {"a": 4.179, "c": 10.423}, "sites": [["Y", "2g", 0, 0.5, 0.2599], ["Pt", "1a", 0, 0, 0], ["Pt", "2g", 0, 0.5, 0.6194], ["In", "1b", 0.5, 0.5, 0], ["Si", "1c", 0.5, 0.5, 0.5], ["Si", "1d", 0, 0, 0.5], ["Si", "2g", 0, 0.5, 0.8463]]}}, "values": {"formation_energy_eV_per_atom": -0.962, "energy_above_hull_meV_per_atom": 53, "cohesive_energy_eV_per_atom": 5.6, "band_gap_eV": 0.0, "states_at_fermi_level_per_eV_per_atom": 0.26, "unenhanced_sommerfeld_coefficient_mJ_per_K2_per_mol_of_atoms": 0.62, "density_g_per_cm3": 9.17, "volume_Å3_per_atom": 17.92, "magnetic_order": "none", "formation_energy_with_spin_orbit_eV_per_atom": -0.956, "band_gap_with_spin_orbit_eV": 0.0, "states_at_fermi_level_with_spin_orbit_per_eV_per_atom": 0.27, "dimensions_of_bonding": 3, "is_polar": false, "nearest_neighbours_Å": {"Pt–Si": 2.35, "In–Si": 2.62, "Y–Si": 3.14}, "neighbours": {"Y": "8 Si (4 at 3.14 and 4 at 3.24 Å), 6 Pt (4 at 3.19 and 2 at 3.41 Å) and 2 In at 3.41 Å", "Pt1": "4 Si at 2.62 Å, 4 In at 2.94 Å and 4 Y at 3.41 Å", "Pt2": "5 Si (1 at 2.35 and 4 at 2.42 Å) and 4 Y at 3.19 Å", "In": "4 Si at 2.62 Å, 4 Pt at 2.94 Å and 4 Y at 3.41 Å", "Si1 and Si2": "4 Pt at 2.42 Å, 4 Si at 2.94 Å and 4 Y at 3.24 Å", "Si3": "3 Pt (1 at 2.35 and 2 at 2.62 Å), 2 In at 2.62 Å and 4 Y at 3.14 Å"}, "shortest_distances_of_other_pairs_Å": {"Pt–Pt": 3.84}, "lowest_mixture_of_other_formulas": [{"formula": "Y3Pt4Si6", "space_group": "P2_1/m", "share_of_atoms": 0.65, "formation_energy_eV_per_atom": -1.1, "structure_is_by_analogy": true}, {"formula": "PtIn2", "space_group": "Fm-3m", "share_of_atoms": 0.15, "formation_energy_eV_per_atom": -0.608, "structure_is_from": "the Materials Project"}, {"formula": "Y2Pt3Si5", "space_group": "Ibam", "share_of_atoms": 0.125, "formation_energy_eV_per_atom": -1.024, "structure_is_by_analogy": true}, {"formula": "Y2PtSi3", "space_group": "P6/mmm", "share_of_atoms": 0.075, "formation_energy_eV_per_atom": -1.089, "structure_is_by_analogy": true}], "energy_above_that_mixture_meV_per_atom": 53}, "notes_on_the_results": {"notes": ["No lower state came from starting with parallel spins."]}, "run_times": {"relaxation_and_ground_state": ["The learned potential PET-MAD, first guess at the structure, which DFT may not use (10 atoms): 15 s on 4 vCPUs (AMD EPYC).", "r²SCAN single point, 5 runs (10 atoms): from 10 s (196 k-points, light settings) to 21 s (196 k-points, spin-polarised, light settings) on 4 vCPUs (AMD EPYC), summing to 82 s.", "r²SCAN relaxation (10 atoms, 200 k-points, 6 steps): 32 s on 4 vCPUs (AMD EPYC).", "r²SCAN relaxation (10 atoms, 486 k-points, 5 steps): 13 s on 16 vCPUs (AMD EPYC).", "r²SCAN single point with band energies (10 atoms, 256 k-points, bands at 126 k-points): 12 s on 16 vCPUs (AMD EPYC).", "r²SCAN single point with density of states (10 atoms, 147 k-points, 1,176-point k-mesh for the density of states): 22 s on 4 vCPUs (AMD EPYC).", "r²SCAN+SOC single point with density of states (10 atoms, 147 k-points, 1,176-point k-mesh for the density of states): 25 s on 16 vCPUs (AMD EPYC).", "Together these used 23 vCPU-minutes."]}}